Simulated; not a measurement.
{"title": "The resistivity that dilute Ni adds to TiSi2", "method": "Plane-wave PAW DFT in our DFT code, at 570 eV with a Fermi–Dirac smearing of 0.1 eV. In a small cell of 96 sites, r²SCAN relaxed each defect from one or more shaken starts with no symmetry, and the lowest end was searched for lower electronic and magnetic states in each functional but LAK, which is run without spin, and only where r²SCAN finds no moment. A moment that gains under 0.01 eV is dropped. That form, and up to two within 0.2 eV of it, were then relaxed with their symmetry held in a large cell of 192 sites at the crystal's own lattice, which chose between them. The resistivity is that of a lone defect in the infinite metal, to all orders in the large cell's self-consistent potential (on 3×3×3 k-points), and is averaged over its equivalent sites and orientations. One at.% is one defect for each 100 of the crystal's atoms. PBEsol, RPBE and LAK take the same structure, scaled to their own volume of the crystal. It's the cold, dilute limit, with no phonons, clusters or Kondo effect, and with no spin–orbit coupling unless that is named.", "our tests": "In our r²SCAN tests on about ten symmetric defects in six good metals, a denser mesh or a smearing of 0.04 eV changed the resistivity by at most 2%, and a cell of half the size by at most 4% (or 5% for one very weak scatterer). On 28 impurities' places, about twice as many fresh starts of the same kinds found nothing lower by more than about 0.01 eV, but other kinds of start often did. The functionals' spread is no bound on the error. Where H, B, C, N, O, F, P, S, Cl or Ar stands for a host atom, it was also searched from farther off that site. That found a lower form or pair at about one site in five, as their records say. Other guests had that search only in a few roomy hosts. About 600 of the searched sites also had a wider search in VASP, which led to a still lower form or pair at about 4% of them, so some of the rest probably have one too.", "lab check": "This method passed its lab check on elemental metals. The main method differed from the measured residual resistivities of 67 solutes and vacancies, in 12 elemental metals, by 30% on average, where our limit for passing is 35%. The 6 vacancies were off by a factor of 1.6 on average (5 too high), and the 12 solutes in cobalt by a factor of 1.6 on average (11 too low). The worst was a magnetic solute, too low by a factor of 4.9 in r²SCAN, but within a quarter in three other functionals. The main method differed from 6 less certain values, among them Ru's only two, by a factor of 2.3 on average. We found no measurement for Rh, Ir or a compound.", "host": {"formula": "TiSi2", "structure": "C54", "space group": "Fddd (70)", "a, b and c in r²SCAN, Å": [4.779, 8.229, 8.523]}, "defects": [{"defect": "Ni on the Ti site", "the added resistivity in the dilute limit, in µΩ·cm per at.%, as a mean over directions": {"r²SCAN": 40.7, "PBEsol": 41.0, "RPBE": 40.3, "LAK": 40.5}, "the methods' range, as % of their mean": 2, "that resistivity along each axis, in r²SCAN": {"a": 37.1, "b": 39.5, "c": 45.4}, "that resistivity from the small cell, in r²SCAN": {"relaxed": 40.8, "with the host's atoms left on their sites": 39.9}, "the relaxed defect, in r²SCAN": {"nearest atoms' distances from it, Å (and those of their sites in the perfect crystal)": ["4 Si at 2.49 (2.55)", "4 Si at 2.78 (2.74)", "2 Si at 2.85 (2.78)"], "largest move of a host atom, Å": 0.07, "swelling of the crystal at a fixed number of sites, Å³, from the stress": -5.6, "Bader charge, e": -0.16, "host atoms' median Bader charges, e": {"Ti": 1.25, "Si": -0.62}}, "search": {"starts": 1}}, {"defect": "Ni on the Si site", "the added resistivity in the dilute limit, in µΩ·cm per at.%, as a mean over directions": {"r²SCAN": 26.1, "PBEsol": 26.3, "RPBE": 26.0, "LAK": 25.7}, "the methods' range, as % of their mean": 2, "that resistivity along each axis, in r²SCAN": {"a": 24.4, "b": 24.9, "c": 29.0}, "that resistivity from the small cell, in r²SCAN": {"relaxed": 25.8, "with the host's atoms left on their sites": 29.2}, "the relaxed defect, in r²SCAN": {"nearest atoms' distances from it, Å (and those of their sites in the perfect crystal)": ["2 Si at 2.43 (2.51)", "1 Si at 2.47 (2.65)", "2 Ti at 2.60 (2.55)", "2 Si at 2.64 (2.80)", "2 Ti at 2.75 (2.73)", "1 Ti at 2.82 (2.80)"], "largest move of a host atom, Å": 0.18, "swelling of the crystal at a fixed number of sites, Å³, from the stress": 0.9, "Bader charge, e": -0.55, "host atoms' median Bader charges, e": {"Ti": 1.25, "Si": -0.63}}, "search": {"starts": 1}}], "where it sits": {"about": "Each place's energy over the lowest one's, in eV, with any host atom that it replaces returned to the crystal. Vibrations are left out, and this doesn't say how much dissolves. The energies depend on the host's chemical potentials, and are given at the two outer bounds, where one of its own point defects costs nothing. A compound that forms a second phase first can stop an eV or more short of either. A functional is left out if those defects lack it, or if in it they would form by themselves. A place that is lowest at both bounds is lowest at any composition, and otherwise these don't settle it.", "at the bound that is rich in Ti": {"on the Ti site": {"r²SCAN": 1.82, "PBEsol": 1.76, "RPBE": 1.72}, "on the Si site": {"r²SCAN": 0.0, "PBEsol": 0.0, "RPBE": 0.0}}, "at the bound that is rich in Si": {"on the Ti site": {"r²SCAN": 0.0, "PBEsol": 0.0, "RPBE": 0.0}, "on the Si site": {"r²SCAN": 3.66, "PBEsol": 3.53, "RPBE": 3.33}}, "halfway between those": {"on the Ti site": {"r²SCAN": 0.0, "PBEsol": 0.0, "RPBE": 0.0}, "on the Si site": {"r²SCAN": 0.92, "PBEsol": 0.88, "RPBE": 0.81}}}, "series": ["The resistivity of Ni in place of an atom in conductors for wiring", "The resistivity of foreign atoms on the Ti site of TiSi2", "The resistivity of foreign atoms on the Si site of TiSi2"], "structures, in r²SCAN": {"crystal": {"primitive vectors, Å": [[2.3894, 4.1146, 0.0], [-2.3894, 4.1146, 0.0], [2.3894, 0.0, 4.2614]], "atoms, Å": ["Ti 1.1947 6.172 2.1307", "Ti 0 4.1146 0", "Si 1.1947 0.7206 2.1307", "Si 1.1947 3.394 2.1307", "Si 0 1.3367 0", "Si 0 6.8926 0"], "supercell, in primitive vectors": [[2, 0, 2], [-4, 2, 2], [2, -4, -2]]}, "Ni on the Ti site": {"place in the crystal, Å": [1.195, 6.172, 2.131], "nearest atoms, from there": ["Ni 0 0 0", "Si 1.158 -0.724 -2.083", "Si -1.158 0.724 -2.083", "Si 1.158 0.724 2.083", "Si -1.158 -0.724 2.083", "Si 2.418 -1.377 0.03", "Si 2.418 1.377 -0.03", "Si -2.418 -1.377 -0.03", "Si -2.418 1.377 0.03", "Si 0 2.852 0", "Si 0 -2.852 0", "Ti 1.189 2.079 -2.139", "Ti -1.189 -2.079 -2.139", "Ti 1.189 -2.079 2.139", "Ti -1.189 2.079 2.139", "Si -1.195 3.367 -2.131", "Si 1.195 3.367 2.131", "Si -1.195 -3.367 2.131", "Si 1.195 -3.367 -2.131", "Si -3.581 -0.715 -2.139", "Si -3.581 0.715 2.139", "Si 3.581 0.715 -2.139", "Si 3.581 -0.715 2.139", "Si 0.002 -1.318 -4.26", "Si -0.002 1.318 -4.26", "Si -0.002 -1.318 4.26", "Si 0.002 1.318 4.26"]}, "Ni on the Si site": {"place in the crystal, Å": [1.195, 0.721, 2.131], "nearest atoms, from there": ["Ni 0 0.02 0", "Si -1.122 0.599 -2.073", "Si 1.122 0.599 2.073", "Si 0 2.49 0", "Ti -1.206 -0.722 2.18", "Ti 1.206 -0.722 -2.18", "Si 2.261 -1.35 0.035", "Si -2.261 -1.35 -0.035", "Ti 2.408 1.343 -0.008", "Ti -2.408 1.343 0.008", "Ti 0 -2.803 0", "Si -1.183 2.03 2.135", "Si 1.183 2.03 -2.135", "Si -1.177 -2.055 -2.138", "Si 1.177 -2.055 2.138", "Ti -1.19 3.392 -2.121", "Ti 1.19 3.392 2.121", "Si -3.585 0.605 2.139", "Si 3.585 0.605 -2.139", "Ti 3.586 -0.728 2.13", "Ti -3.586 -0.728 -2.13", "Si -1.197 -3.495 2.13", "Si 1.197 -3.495 -2.13", "Ti 0 1.334 4.273", "Ti 0 1.334 -4.273", "Si 0.006 -1.435 4.282", "Si -0.006 -1.435 -4.282"]}}, "run_times": ["r²SCAN relaxation of the perfect crystal in our DFT code (6 atoms): 26 s on 8 vCPUs (AMD EPYC).", "r²SCAN relaxations from several starts, without symmetry, in our DFT code, 2 runs (96 atoms): 590 to 654 s each on 16 vCPUs (AMD EPYC).", "r²SCAN search for lower electronic states in our DFT code, 2 runs (96 atoms): 311 to 323 s each on 16 vCPUs (AMD EPYC).", "PBEsol stresses of the perfect crystal, for its volume, in our DFT code (6 atoms): 46 s on 8 vCPUs (AMD EPYC).", "PBEsol search for lower electronic states in our DFT code, 2 runs (96 atoms): 155 to 253 s each on 16 vCPUs (AMD EPYC).", "RPBE stresses of the perfect crystal, for its volume, in our DFT code (6 atoms): 32 s on 8 vCPUs (AMD EPYC).", "RPBE search for lower electronic states in our DFT code, 2 runs (96 atoms): 219 to 240 s each on 16 vCPUs (AMD EPYC).", "r²SCAN relaxation in our DFT code, 2 runs (192 atoms): 164 to 424 s each on 16 vCPUs (AMD EPYC).", "r²SCAN residual resistivity in our DFT code, 6 runs (96 to 192 atoms): 91 to 448 s each on 16 vCPUs (AMD EPYC).", "PBEsol residual resistivity in our DFT code, 2 runs (192 atoms): 194 to 337 s each on 16 vCPUs (AMD EPYC).", "RPBE residual resistivity in our DFT code, 2 runs (192 atoms): 194 to 201 s each on 16 vCPUs (AMD EPYC).", "LAK stresses of the perfect crystal, for its volume, in our DFT code (6 atoms): 49 s on 8 vCPUs (AMD EPYC).", "LAK residual resistivity in our DFT code, 2 runs (192 atoms): 298 to 414 s each on 16 vCPUs (AMD EPYC).", "r²SCAN single point on the perfect supercell in our DFT code, 2 runs (96 to 192 atoms): 23 to 41 s each on 16 vCPUs (AMD EPYC).", "PBEsol single point on the perfect supercell in our DFT code (192 atoms): 27 s on 16 vCPUs (AMD EPYC).", "RPBE single point on the perfect supercell in our DFT code (192 atoms): 26 s on 16 vCPUs (AMD EPYC).", "r²SCAN stresses of the perfect crystal, for its volume, in our DFT code (6 atoms): 47 s on 8 vCPUs (AMD EPYC)."]}